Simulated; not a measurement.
{"formula": "ZnGa2S4", "space_group": "R-3m", "property": "effective masses", "method": {"name": "r²SCAN+rVV10 without spin–orbit coupling or phonons, as the bare bands' conductivity masses, averaged over each edge's carriers at 300 K", "program": "The DFT code and BoltzTraP2 26.3.1", "known_error": "In our tests against HSE06 with spin–orbit coupling, r²SCAN's mean masses were 8% off for the electrons of 12 semiconductors and 13% off for the holes of nine, which were mostly too light."}, "notes": ["A carrier's mass is the harmonic mean over directions.", "The distance to the next band is the least at one k-point, among the states within 0.1 eV of the edge.", "Values are capped at 50 mₑ. A heavier mass is only rough, and the interpolation's noise can make it far too light.", "Coordinates of k are in the reciprocal axes of the conventional cell.", "The remaining notes are on the crystal's structure and ground state.", "The gap in r²SCAN+rVV10 is typically 20 to 30% too narrow, by our tests."], "caution": "The crystal's structure or ground state is in some doubt; see the notes after the results.", "values": {"electron_mass_mₑ": 0.23, "electron_masses_by_direction_mₑ": {"in the ab plane": 0.2, "along c": 0.33}, "electron_density_of_states_mass_mₑ": 0.23, "effective_density_of_conduction_states_at_300_K_per_cm3": 2.7e+18, "conduction_bottom_at": "Γ", "distance_to_the_next_conduction_band_eV": 0.5, "hole_mass_mₑ": 0.99, "hole_masses_by_direction_mₑ": {"in the ab plane": 0.66, "along c": "over 50"}, "hole_density_of_states_mass_mₑ": 7.4, "effective_density_of_valence_states_at_300_K_per_cm3": 5.1e+20, "valence_top_at": "near k = (0, 0.17, 1)", "distance_to_the_next_valence_band_eV": 0.05}, "structure": {"cell": {"a": 3.662, "c": 36.415}, "sites": [["Zn", "3a", 0, 0, 0], ["Ga", "6c", 0, 0, 0.2378], ["S", "6c", 0, 0, 0.1231], ["S", "6c", 0, 0, 0.2979]], "relaxed_in": "r²SCAN+rVV10", "starting_structure": "a calculated one from the Alexandria database"}, "ground_state": {"method": "r²SCAN+rVV10", "program": "dft", "energy_above_hull_meV_per_atom": 83, "magnetic_order": "none"}, "notes_on_the_results": {"notes": ["Holes, whose edge lies at a point near k = (0, 0.17, 1): 0.66 mₑ in the ab plane and 190 along c, with a harmonic mean of 0.99. Their density-of-states mass, with all bands and valleys, is 7.41 mₑ. At the edge's own wavevector, the next band lies 0.81 eV lower. Among the states within 0.1 eV of the edge, that vertical distance falls to about 0.05 eV.", "The remaining notes are on the crystal's structure and ground state.", "The crystal lies 83 meV per atom above another structure of this formula, one from the Materials Project in space group I-4."]}, "run_times": {"this_property": ["r²SCAN+rVV10 single point with band energies, 2 runs (7 atoms, 100 k-points): 6 s (bands at 1 k-point) and 12 s (bands at 49 k-points) on 4 vCPUs (Intel Xeon).", "r²SCAN+rVV10 single point with band energies, 5 runs (7 atoms, 100 k-points): from 5 s (bands at 259 k-points) to 13 s (bands at 255 k-points) on 16 vCPUs, summing to 38 s.", "BoltzTraP2, band interpolation and Boltzmann transport (7 atoms, 6 bands, 687 irreducible k-points): 26 s on 4 vCPUs (AMD EPYC).", "Together these used 13 vCPU-minutes."]}}